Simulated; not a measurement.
{"formula": "RaMnCl5", "space_group": "Cc", "property": "orbital make-up of the electronic states", "method": {"name": "r²SCAN+U+rVV10 (U = 1.7 eV on Mn), with Löwdin's projections of the states", "program": "our DFT code", "known_error": "In our tests on eleven compounds of Cr to Ni, VASP's U, which acts on other orbitals than our DFT code's, gave the d states 1 to 9 points more of the valence edge, in one made the lowest empty state another band's, and moved the d states' centre up by up to 0.4 eV and the anion's p down by up to 0.6 in the five where those were compared, while another choice of orbitals often changes a share by 10 to 60% of itself."}, "notes": ["Our DFT code projects the states on free atoms' orbitals, made orthogonal by Löwdin's method, and our own script averages over energy, so counts and shares are approximate.", "A shell's centre is the mean energy of the middle 80% of its filled states, over all its element's atoms, and its marks are the means around their 10% and 90% points. Its count includes its share of the bonds, so a formally empty shell has one too.", "Energies are from the valence-band top, and states are counted down to −12 eV, or −17 for Cl 3p. A shell may have gaps between its marks, so its centre is a mean and needn't be a level. Weight in a distant band can pull a mark far out, and the centre too.", "The U lowers the filled states of the shell that it acts on and raises the empty ones, so these figures depend on its size.", "The shares of the highest filled and the lowest empty state are means over any states that are degenerate with them. Those within 0.3 eV can differ, since a flatter band nearby can outweigh that state.", "The rest of the states lies in shells that aren't named, such as most elements' outer s, or in no orbital, as between the atoms. Most metals' empty p shells aren't projected on, so their neighbours' counts and shares take in part of that weight.", "The empty d shell of Ra is projected on for the shares, and not for the counts.", "The d shell of Ra is wide enough to take in part of the neighbours' states, so its weight in the filled states can be too high.", "The values leave out spin–orbit coupling.", "The remaining notes are on the crystal's structure and ground state.", "Nearly all the compounds of Ra from which the hull is built are copies of like elements' compounds, so a missing competing phase is likelier than usual.", "In our tests on five chlorides and bromides, the gap in r²SCAN with a U was up to 1.5 eV too narrow.", "r²SCAN+U+rVV10 can choose the wrong magnetic order, or give one to a crystal that really has none."], "caution": "The crystal's structure or ground state is in some doubt; see the notes after the results.", "structure": {"cell": {"a": 10.996, "b": 6.549, "c": 11.222, "beta": 117.66}, "sites": [["Ra", "4a", 0, 0.0226, 0], ["Mn", "4a", -0.0007, 0.4976, 0.2621], ["Cl", "4a", 0.1319, 0.2105, 0.3047], ["Cl", "4a", 0.1883, 0.3008, 0.8541], ["Cl", "4a", 0.3126, 0.1992, 0.639], ["Cl", "4a", 0.3689, 0.2888, 0.1927], ["Cl", "4a", 0.4952, 0.0249, 0.9869]], "relaxed_in": "r²SCAN+U+rVV10 (U = 1.7 eV on Mn)", "starting_structure": "a guess, made by putting other elements into another crystal's structure, with its cell estimated from like compounds, by learned potentials and a fit to DFT's volumes"}, "values": {"filled_shells": {"Mn 3d": {"electrons_per_atom": 5.1, "centre_eV": -3.38, "lower_mark_eV": -4.4, "upper_mark_eV": -1.1}, "Cl 3p": {"electrons_per_atom": 5.6, "centre_eV": -1.71, "lower_mark_eV": -3.5, "upper_mark_eV": -0.4}}, "shares_within_0.3_eV_of_the_valence_band_top_percent": {"Cl 3p": 89, "Mn 3d": 9, "the rest": 1}, "shares_within_0.3_eV_of_the_conduction_band_bottom_percent": {"Cl 3p": 58, "Mn 3d": 38, "Ra 6d": 1, "the rest": 3}, "shares_of_the_highest_filled_state_percent": {"Cl 3p": 88, "Mn 3d": 10, "the rest": 1}, "shares_of_the_lowest_empty_state_percent": {"Cl 3p": 56, "Mn 3d": 39, "Ra 6d": 1, "the rest": 3}}, "ground_state": {"method": "r²SCAN+U+rVV10", "program": "our DFT code", "energy_above_hull_meV_per_atom": 0, "magnetic_order": "antiferromagnetic"}, "notes_on_the_results": {"notes": ["The remaining notes are on the crystal's structure and ground state.", "The electrons with a U may settle in several states, and this is the lowest that a search found in this cell."]}, "run_times": {"this_property": ["Our DFT code, r²SCAN+U+rVV10 single point with density of states, 2 runs (28 atoms, 36 k-points, 324-point k-mesh for the density of states, spin-polarised): 6.0 to 7.2 min each on 16 vCPUs (Intel Xeon).", "Of these, the runs added for the analysis of the shells (methods run: r²SCAN+U+rVV10) used 95 vCPU-minutes.", "Of these, the runs added for the analysis of the band edges (methods run: r²SCAN+U+rVV10) used 1.9 vCPU-hours.", "A calculation may also rest on runs that weren't added for it."]}}